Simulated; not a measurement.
{"formula": "SrNi2In9", "space_group": "P6/mmm", "property": "plasma frequency and Fermi velocity", "method": {"name": "r²SCAN", "program": "The DFT code and BoltzTraP2 26.3.1", "known_error": "In our tests on 28 metals, its plasma frequencies missed the measured ones by 13% in the median and were mostly too high, most of all in the magnets Fe and FeSn, at 1.7 and 2.6 times the measured."}, "notes": ["BoltzTraP2 interpolated the bands from 176 irreducible k-points. The sums over the Fermi surface are at 300 K, without spin–orbit coupling. The plasma frequency is Drude's, unscreened. All electrons are taken to have one mean free path λ, which isn't calculated. Correlations that make electrons heavier are left out."], "values": {"plasma_frequency_eV": 4.25, "rms_fermi_velocity_1e5_m_per_s": 6.48, "resistivity_times_mean_free_path_1e-16_ohm_m2": 19.1, "lowest_plasma_frequency_eV": 4.19, "highest_plasma_frequency_eV": 4.37, "resistivity_times_mean_free_path_along_best_axis_1e-16_ohm_m2": 18.0, "resistivity_times_mean_free_path_along_worst_axis_1e-16_ohm_m2": 19.6}, "structure": {"cell": {"a": 8.739, "c": 4.293}, "sites": [["Sr", "1a", 0, 0, 0], ["Ni", "2c", "1/3", "2/3", 0], ["In", "3f", 0.5, 0, 0], ["In", "6m", 0.2074, 0.4148, 0.5]], "relaxed_in": "r²SCAN", "starting_structure": "a calculated one from the Alexandria database"}, "ground_state": {"method": "r²SCAN", "program": "dft", "energy_above_hull_meV_per_atom": 46, "magnetic_order": "none"}, "notes_on_the_results": {"notes": ["The plasma frequency is 4.19 eV in the ab plane and 4.37 along c, with a root mean square of 4.25. On their own k-mesh, these sums have 0.39 states per eV and atom at the Fermi level.", "The resistivity times λ is 19.6 × 10⁻¹⁶ Ω m² in the ab plane and 18.0 along c, with a harmonic mean of 19.1."]}, "run_times": {"this_property": ["r²SCAN single point with band energies (12 atoms, 225 k-points, bands at 36 k-points): 21 s on 4 vCPUs (AMD EPYC).", "r²SCAN single point with band energies, 4 runs (12 atoms, 225 k-points): from 11 s (bands at 80 k-points) to 22 s (bands at 320 k-points) on 16 vCPUs (AMD EPYC), summing to 69 s.", "BoltzTraP2, band interpolation and Boltzmann transport, 3 runs (12 atoms): from 7 s (9 bands, 36 irreducible k-points) to 8 s (8 bands, 176 irreducible k-points) on 4 vCPUs (Intel Xeon), summing to 23 s.", "Together these used 21 vCPU-minutes."]}}